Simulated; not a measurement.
{"formula": "CaSb2O6", "space_group": "P-31m", "property": "Seebeck coefficient against doping and temperature", "of": {"carriers": "holes"}, "method": {"name": "Boltzmann equation at a constant relaxation time, on r²SCAN's bands with spin–orbit coupling", "program": "The DFT code and BoltzTraP2 26.3.1"}, "notes": ["BoltzTraP2 interpolated the bands from 75 k-points that symmetry leaves distinct, and misses further points near the edges by about 4 meV.", "Each mass is that of one parabolic band with as many holes and the same conductivity or Seebeck coefficient.", "The values without an axis are for grains of all orientations side by side.", "While one sign of carrier conducts, the coefficient depends on how the relaxation time changes with energy, and not on its length. The second set of values has scattering in proportion to the density of states, which in doped crystals missed measurements by more, nearly always falling short, and sometimes had the wrong sign.", "Doping only moves the Fermi level in the static crystal's bands, which is crude at 10²¹ per cm³. Phonon drag and polarons are left out, and whether the crystal can be so doped or so heated isn't calculated.", "The remaining notes are on the crystal's structure and ground state.", "The gap in r²SCAN is typically 20 to 30% too narrow, by our tests."], "caution": "Some of these results are doubtful; see the notes after them.", "structure": {"cell": {"a": 5.257, "c": 5.032}, "sites": [["Ca", "1a", 0, 0, 0], ["Sb", "2d", "1/3", "2/3", 0.5], ["O", "6k", 0.3682, 0, 0.2832]], "relaxed_in": "r²SCAN", "starting_structure": "a measured one from the Crystallography Open Database"}, "values": {"net_doping_per_cm3": [1e+18, 1e+19, 1e+20, 1e+21], "seebeck_coefficient_microvolt_per_K": {"300 K": [754, 556, 360, 181], "600 K": [853, 655, 457, 263], "900 K": [895, 697, 498, 301]}, "seebeck_coefficient_with_scattering_by_density_of_states_microvolt_per_K": {"300 K": [675, 477, 281, 103], "600 K": [790, 592, 394, 206], "900 K": [856, 658, 460, 266]}, "seebeck_coefficient_by_axis_microvolt_per_K": {"a": {"300 K": [754, 555, 359, 182], "600 K": [857, 659, 461, 268], "900 K": [904, 706, 508, 311]}, "c": {"300 K": [754, 556, 360, 181], "600 K": [851, 653, 455, 260], "900 K": [889, 691, 493, 295]}}, "conductivity_over_relaxation_time_1e18_per_ohm_m_s": {"300 K": [0.0061, 0.061, 0.6, 5.4], "600 K": [0.0042, 0.042, 0.42, 4.0], "900 K": [0.0033, 0.033, 0.33, 3.2]}, "conductivity_over_relaxation_time_by_axis_1e18_per_ohm_m_s": {"a": {"300 K": [0.0034, 0.034, 0.33, 3.0], "600 K": [0.0023, 0.023, 0.23, 2.2], "900 K": [0.0019, 0.019, 0.19, 1.9]}, "c": {"300 K": [0.011, 0.11, 1.1, 10], "600 K": [0.0079, 0.079, 0.78, 7.4], "900 K": [0.0062, 0.062, 0.62, 6.0]}}, "fermi_level_below_the_valence_band_top_eV": {"300 K": [-0.16, -0.1, -0.04, 0.03], "600 K": [-0.39, -0.28, -0.16, -0.03], "900 K": [-0.65, -0.47, -0.29, -0.1]}, "conductivity_mass_in_electron_masses": {"300 K": [4.6, 4.7, 4.7, 5.2], "600 K": [6.7, 6.7, 6.8, 7.1], "900 K": [8.4, 8.4, 8.5, 8.7]}, "seebeck_mass_in_electron_masses": {"300 K": [7.5, 7.5, 7.6, 8.1], "600 K": [8.1, 8.1, 8.1, 8.1], "900 K": [7.5, 7.5, 7.5, 7.4]}, "highest_power_factor_over_relaxation_time_1e10_W_per_m_K2_s": {"300 K": 18, "600 K": 27, "900 K": 29}, "doping_at_that_power_factor_per_cm3": {"300 K": 1e+21, "600 K": 1e+21, "900 K": 1e+21}, "seebeck_coefficient_at_that_power_factor_microvolt_per_K": {"300 K": 181, "600 K": 263, "900 K": 301}, "gap_of_these_bands_eV": 3.67}, "ground_state": {"method": "r²SCAN", "program": "dft", "energy_above_hull_meV_per_atom": 0, "magnetic_order": "none"}, "notes_on_the_results": {"notes": ["The bands have a gap of 3.67 eV, against a gap of 3.66 eV without spin–orbit coupling.", "Within 0.3 eV of their top, the valence bands have maxima at a point near k = (0.33, 0.33, 0.25) (2 valleys), at A (one valley, 0.17 eV lower) and at a point near k = (0.67, −0.33, 0.11) (2 valleys, 0.26 eV lower). Here k is in the reciprocal axes of the conventional cell. Valleys with a barrier of under 15 meV between them count as one.", "The highest power factor is sought among the dopings of 10¹⁷ to 10²¹ per cm³ that give the coefficient the carriers' own sign, and leave the Fermi level within 0.5 eV of the gap. At 300, 600 and 900 K it is still rising at one of those limits."], "on_the_method": {"known_error": "In our only tests with gaps over 1 eV in r²SCAN, on three oxides and TiCoSb, whose gaps reach 2.2 eV, it fell short of all 14 measured coefficients, typically by a third."}}, "run_times": {"this_property": ["r²SCAN+SOC single point with band energies, 2 runs (9 atoms, 96 k-points): 10 s (bands at 52 k-points) and 12 s (bands at 57 k-points) on 16 vCPUs (AMD EPYC).", "r²SCAN+SOC single point with band energies (9 atoms, 96 k-points, bands at 6 k-points): 12 s on 4 vCPUs (AMD EPYC).", "BoltzTraP2, band interpolation and Boltzmann transport (9 atoms, 9 bands, 75 irreducible k-points): 9 s on 4 vCPUs (Intel Xeon).", "BoltzTraP2, band interpolation and search for valleys (9 atoms, 9 bands, 75 irreducible k-points): 3 s on 4 vCPUs (Intel Xeon).", "Together these used 7.5 vCPU-minutes."]}}